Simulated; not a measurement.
{"formula": "Li6WN4", "space_group": "P4_2/nmc", "property": "spin–orbit splittings at the band edges", "method": {"name": "r²SCAN with spin–orbit coupling", "program": "dft", "known_error": "In our tests on 11 semiconductors with no atom heavier than tellurium, r²SCAN's split-off energies were typically 5% under the measured ones (in Carrier and Wei, arXiv:cond-mat/0403409), while its gaps are usually too narrow, and its spin splittings have had only one test against measurement (Sakano et al., arXiv:1205.3005)."}, "notes": ["The bands, and so the gap, were made self-consistent with spin–orbit coupling, with no atom moved.", "The crystal has an inversion, which with time reversal keeps every level twofold, so no band's spins are split.", "Coordinates of k are in the reciprocal axes of the conventional cell.", "The remaining notes are on the crystal's structure and ground state.", "The gap in r²SCAN is typically 20 to 30% too narrow, by our tests."], "structure": {"origin_choice": 2, "cell": {"a": 6.645, "c": 4.889}, "sites": [["Li", "4d", 0.25, 0.25, 0.1701], ["Li", "8f", 0.537, 0.463, 0.25], ["W", "2a", 0.75, 0.25, 0.75], ["N", "8g", 0.25, 0.5087, 0.4499]], "relaxed_in": "r²SCAN", "starting_structure": "a calculated one from the Materials Project"}, "values": {"r²SCAN_gap_without_the_coupling_eV": 3.57, "r²SCAN_gap_with_the_coupling_eV": 3.56, "valence_top_at": "Γ", "conduction_bottom_at": "near k = (0, 0, 0.29)", "valence_spin_splitting_meV": 0, "valence_spin_splitting_coefficient_α_eV_Å": 0, "conduction_spin_splitting_meV": 0, "conduction_spin_splitting_coefficient_α_eV_Å": 0}, "ground_state": {"method": "r²SCAN", "program": "dft", "energy_above_hull_meV_per_atom": 0, "magnetic_order": "none"}, "notes_on_the_results": {"notes": ["Without the coupling, neither edge is a threefold level that lies clear of the other bands, so no split-off energy is given."]}, "run_times": {"this_property": ["r²SCAN+SOC single point with band energies (22 atoms, 48 k-points, with a search for the band edges over many further k-points): 9 s on 16 vCPUs (AMD EPYC)."]}}